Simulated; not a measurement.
{"fragment": "CH3NH", "formula": "CH4N", "face": "Ru(10-15)", "about": "Part of a network of reactions for the thermal atomic layer deposition of Ru on itself. The slab was cut from the crystal at rev-vdW-DF2's lattice (a = 2.711, c = 4.276 Å), and is 7.2 Å thick, with its lowest 50% of atoms held. It has narrow (0001) terraces, between steps of both close-packed sorts. In rev-vdW-DF2's tests of this slab with Cl, CO and an adatom, a finer k-mesh than the energies' moved an energy of adsorption by up to 0.01 eV (0.6%), a wider cell (where the site was the same) by 0.01 eV (0.6%), and more held layers by 0.13 eV (7.0%), where the percentages are of those energies' mean size.", "method": "Plane-wave PAW DFT. rev-vdW-DF2 made the structures and vibrations, from starts that learned potentials proposed, and r²SCAN+rVV10, optB88-vdW and RPBE are single points on those structures. optB88-vdW is close kin to rev-vdW-DF2, so their agreement shows little, and RPBE has no dispersion, so it binds large fragments too weakly. A star marks what is adsorbed. Each fragment is alone in its cell on a clean face, where a film that grows is crowded and rough. Energies are electronic, with no zero-point energy unless they say so. The slab is Ru80, with its lowest 40 atoms held, in a cell of 1.35 nm² by 25 Å, with a dipole correction. Its k-mesh is 2×2 shifted for structures and 3×3 for energies, which are extrapolated from a Gaussian smearing of 0.2 eV. Each energy had a search for lower electronic states. rev-vdW-DF2's also tested for a magnet, and the other methods have spin only where it found one. Free molecules and solids were relaxed in rev-vdW-DF2 too, in cells and meshes of their own, and each method has one cutoff for them and the slab. Atoms count as bonded within 1.22 times the sum of their covalent radii plus 0.1 Å, and hollows of different stacking aren't told apart. Wavenumbers are with the slab held still, so by the reduced mass the stretch of a bond to one of its atoms is too low, by up to about half where that atom is much the lighter.", "search": "The learned potential PET-MAD relaxed 40 starts, which were made by docking it at random sites. It then tried 16 changes to the lowest. Another learned potential relaxed 96 more starts. DFT relaxed 4 of the proposed structures.", "known_errors": ["Against 9 binding energies of H, O and small molecules on Ru, Rh and Ir, derived from measurements, the mean absolute error was 0.33 eV (29% of the mean size) in rev-vdW-DF2, 0.49 (43%) in r²SCAN+rVV10, 0.33 (29%) in optB88-vdW and 0.29 (25%) in RPBE. In rev-vdW-DF2, all of them were too strong. RPBE's error is mostly that of NH₃ and two alkanes, which it binds too weakly or not at all. In rev-vdW-DF2, 7 differences between them of over 0.2 eV (0.61 on average) were 25% off, and 100% had the right sign. So rev-vdW-DF2 missed our pass mark (0.2 eV and 25%, with differences under 50% off and 85% right in sign). Trends between faces are barely tested. No measured case had a halogen, a precursor or a large ligand, or was on Mo or a compound.", "A random 75 early fragments were searched again, about three times as hard and from another seed. In rev-vdW-DF2 that found a state over 0.1 eV lower (3% of a mean formation energy) in 6 of them, by at most 0.8 eV. The larger ones among them had had about 50 to 65 starts on PET-MAD, where later ones have 112."], "first_starts_that_became_something_else_on_PET-MAD": {"CHNH* + 2 H*": 2}, "formation_energy_eV": {"reaction": "CH4(g) + NH3(g) → CH3NH* + 1.5 H2(g)", "rev-vdW-DF2": -0.42, "r²SCAN+rVV10": -0.4, "optB88-vdW": -0.45, "RPBE": 0.33, "range": "0.78 eV, 195% of their mean size (0.05 eV without RPBE)", "signs": "differ, but only by RPBE's"}, "in_rev-vdW-DF2": {"bonded": "N to 2 Ru", "bonds_to_the_slab_Å": {"N5–Ru(s)": [2.1, 2.1]}, "own_bonds_Å": {"C1–H2": 1.1, "C1–H3": 1.1, "C1–H4": 1.1, "C1–N5": 1.47, "N5–H6": 1.02}, "bader_charge_e": -0.31, "bader_charges_e": {"C1": 0.32, "H2": 0.03, "H3": 0.01, "H4": 0.01, "N5": -1.03, "H6": 0.36}, "work_function_eV": {"clean": 4.87, "with_it": 4.52}, "d_band_centre_of_the_bonded_atoms_when_clean_eV": -1.32, "largest_move_of_a_slab_atom_Å": 0.08, "wavenumbers_cm-1": "69 122 166 231 322 443 710 1002 1023 1082 1301 1389 1431 1436 2916 2973 3015 3371", "poses_and_their_eV_above_it_on_the_structures_mesh": [["N to 2 Ru", 0.0], ["N to 2 Ru", 0.07], ["N to 2 Ru", 0.09]], "structure_Å": "C1 0.00 0.00 2.37; H2 -0.88 -0.09 1.71; H3 -0.13 0.88 3.01; H4 0.05 -0.90 3.00; N5 1.22 0.13 1.54; H6 2.04 0.22 2.14; Ru(s) 1.59 -1.13 -0.10; Ru(s) 1.32 1.45 -0.09"}, "run_times": ["a search for a fragment's poses with the learned potential PET-MAD (86 atoms): 144 s on 16 vCPUs (AMD EPYC).", "relaxations with a learned potential, and not DFT (86 atoms): 13 s on one shared H100.", "rev-vdW-DF2 relaxation of a slab, 5 runs (80 to 86 atoms): 45 to 500 s each on 16 vCPUs (AMD EPYC, Intel Xeon).", "rev-vdW-DF2 single point on a slab, with a search for lower electronic states, 3 runs (80 to 86 atoms): 31 to 1,323 s each on 16 vCPUs (AMD EPYC, Intel Xeon).", "r²SCAN+rVV10 single point on a slab, with a search for lower electronic states, 2 runs (80 to 86 atoms): 170 to 938 s each on 16 vCPUs (AMD EPYC, Intel Xeon).", "optB88-vdW single point on a slab, with a search for lower electronic states, 2 runs (80 to 86 atoms): 45 to 86 s each on 16 vCPUs (AMD EPYC).", "RPBE single point on a slab, with a search for lower electronic states, 2 runs (80 to 86 atoms): 39 to 51 s each on 16 vCPUs (AMD EPYC).", "rev-vdW-DF2 force constants of an adsorbate by finite differences in the DFT code (86 atoms): 904 s on 16 vCPUs (AMD EPYC)."]}